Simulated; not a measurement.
{"formula": "Cs2ZnSiTe4", "space_group": "Fddd", "property": "Bader charges", "method": {"name": "r²SCAN+rVV10, with Bader's analysis of the density", "program": "our DFT code", "known_error": "In our tests on over 100 crystals, our DFT code's and VASP's mean charges of an element differed by 0.01 e in the median, and by about 0.3 e at most, in perchlorates, where our DFT code's match a calculation with all the electrons."}, "notes": ["A Bader charge is not an oxidation state: in a salt it's usually smaller, and in an alloy it also counts how the atoms share the space.", "Our own script averages the atoms' charges, and gives any maximum of the density on a bond between two like atoms of a non-metal or metalloid to those atoms.", "The values leave out spin–orbit coupling.", "The remaining notes are on the crystal's structure and ground state.", "The gap in r²SCAN+rVV10 is typically 20 to 30% too narrow, by our tests."], "values": {"mean_charges_e": {"Cs": 0.8, "Zn": 0.57, "Si": 0.97, "Te": -0.78}, "mean_basin_volumes_Å3": {"Cs": 41.9, "Zn": 16.6, "Si": 15.3, "Te": 50.0}}, "structure": {"origin_choice": 2, "cell": {"a": 6.593, "b": 14.271, "c": 26.925}, "sites": [["Cs", "16g", 0.125, 0.125, 0.3064], ["Zn", "8a", 0.125, 0.125, 0.125], ["Si", "8b", 0.125, 0.125, 0.625], ["Te", "32h", 0.1089, 0.2796, 0.8209]], "relaxed_in": "r²SCAN+rVV10", "starting_structure": "a calculated one from the Alexandria database"}, "ground_state": {"method": "r²SCAN+rVV10", "program": "our DFT code", "energy_above_hull_meV_per_atom": 34, "magnetic_order": "none"}, "notes_on_the_results": {"notes": ["The remaining notes are on the crystal's structure and ground state.", "The crystal lies 34 meV per atom above another structure of this formula, one from our own calculations in space group Fddd too but with its atoms arranged differently."]}, "run_times": {"this_property": ["Our DFT code, r²SCAN+rVV10 single point with Bader charges (16 atoms, 81 k-points): 30 s on 16 vCPUs (Intel Xeon)."]}}